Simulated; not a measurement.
{"formula": "Dy3BiO7", "space_group": "Cmcm", "property": "effective masses", "method": {"name": "r²SCAN without spin–orbit coupling or phonons, as the bare bands' conductivity masses, averaged over each edge's carriers at 300 K", "program": "Our DFT code and BoltzTraP2 26.3.1", "known_error": "We have no test with 4f electrons in the core, and in our tests against HSE06 with spin–orbit coupling, r²SCAN's mean masses were 8% off for the electrons of 12 semiconductors and 13% off for the holes of nine, which were mostly too light."}, "notes": ["A carrier's mass is the harmonic mean over directions.", "The distance to the next band is the least at one k-point, among the states within 0.1 eV of the edge.", "Real 4f levels, which are left out, can lie within the gap, and then take the place of a band edge.", "Coordinates of k are in the reciprocal axes of the conventional cell.", "The remaining notes are on the crystal's structure and ground state.", "Dy is calculated as trivalent, with its 4f electrons held in the core, so their moment and levels are left out. Its PAW file is pslibrary's, regenerated with an added f projector that was set by agreement with VASP.", "The gap in r²SCAN is typically 20 to 30% too narrow, by our tests.", "The ground state's values with spin–orbit coupling are our DFT code's without it, plus the changes that VASP finds in r²SCAN, since our DFT code can't add it with our PAW files that hold 4f electrons in the core."], "caution": "The crystal's structure or ground state is in some doubt; see the notes after the results.", "structure": {"cell": {"a": 7.508, "b": 10.621, "c": 7.593}, "sites": [["Dy", "4a", 0, 0, 0], ["Dy", "8g", 0.2335, 0.2647, 0.25], ["Bi", "4b", 0, 0.5, 0], ["O", "4c", 0, 0.1364, 0.25], ["O", "4c", 0, 0.4158, 0.25], ["O", "4c", 0, 0.8686, 0.25], ["O", "16h", 0.2079, 0.3737, 0.5301]], "relaxed_in": "r²SCAN", "starting_structure": "a calculated one from the Alexandria database"}, "values": {"electron_mass_mₑ": 0.67, "electron_masses_by_direction_mₑ": {"along a": 0.63, "along b": 0.67, "along c": 0.73}, "electron_density_of_states_mass_mₑ": 0.63, "effective_density_of_conduction_states_at_300_K_per_cm3": 1.3e+19, "conduction_bottom_at": "Γ", "distance_to_the_next_conduction_band_eV": 0.94, "hole_mass_mₑ": 1.8, "hole_masses_by_direction_mₑ": {"along a": 0.84, "along b": 3.4, "along c": 4.6}, "hole_density_of_states_mass_mₑ": 2.2, "effective_density_of_valence_states_at_300_K_per_cm3": 8.1e+19, "valence_top_at": "zone-boundary point k = (0, 1, 0)", "distance_to_the_next_valence_band_eV": 0.03}, "ground_state": {"method": "r²SCAN", "program": "our DFT code", "energy_above_hull_meV_per_atom": 13, "magnetic_order_without_4f_moments": "none"}, "notes_on_the_results": {"notes": ["The remaining notes are on the crystal's structure and ground state.", "The crystal lies 13 meV per atom above another structure of this formula, one built by analogy with a form of Er₃TaO₇, in space group P-1."]}, "run_times": {"this_property": ["Our DFT code, r²SCAN single point with band energies, 5 runs (22 atoms, 36 k-points): from 14 s (bands at 42 k-points) to 39 s (bands at 320 k-points) on 16 vCPUs (Intel Xeon), summing to 2.0 min.", "BoltzTraP2, band interpolation and Boltzmann transport (22 atoms, 5 bands, 461 irreducible k-points): 4 s on 4 vCPUs (AMD EPYC).", "Together these used 32 vCPU-minutes."]}}